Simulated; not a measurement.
{"material": "amorphous Ga₀.₉Si₀.₁O₁.₁₃N₀.₂₈ on GaN", "family": "amorphous insulators on GaN and silicon carbide", "design": {"channel": "GaN", "host": "Ga", "guest": "Si", "share": 0.1, "nitrogen": 0.2}, "what": "one periodic stack of amorphous Ga₀.₉Si₀.₁O₁.₁₃N₀.₂₈ and GaN(0001), with two interfaces", "formula": "Ga172H18N138O72Si6", "method": "Quenched from the melt with the learned potential PET-MAD, and partly relaxed in r²SCAN with the channel's inner planes held. The barriers use this stack's line-up, HSE06 edges for the channel, and dielectric-dependent PBE0 edges for the vibrating glass. The channel is two mirrored halves, whose backs are capped with hydrogen and face each other across a gap.", "check_against_measurements": {"summary": "Barriers for holes were compared with 18 photoemission values from three groups, mostly of simple oxides on GaN. A change of insulator within one group's values was 0.63 eV off, against 1.03 eV for predicting no change, but among the metal oxides alone it was hardly better than predicting no change. Barriers for electrons failed the same check (1.6 eV off, no better than no change), and oxynitrides, the interface's own dipole and the other properties are unchecked.", "properties": {"barrier for holes": {"bar": "missed, with an error in a change of 0.63 eV, where 0.5 was allowed and predicting no change gives 1.03", "least_change_taken_as_resolved": "0.65 eV"}}, "failed": {"barrier for electrons": "an error in a change of 1.63 eV, against a bar of 0.50 and 1.60 for predicting no change"}}, "caveats": ["By our own rule, a cell is partly crystallised if its cations' strongest Bragg peak is over half a perfect crystal's. Glassy ones have 0.15 to 0.4 of it, and some lie between.", "The hybrid's gaps of these glasses can miss those of real films by about 2 eV either way. Silica's is 9.9 eV against a measured 8.9 (Afanas'ev and Stesmans, 2000), and MgO's barriers on GaN are 2.3 eV for holes and 0.1 for electrons, against a measured 1.2 and 2.8 (Supardan and colleagues, 2019)."], "caution": "Some of these results are doubtful; see the notes after them.", "against_photoemission": "This very pair wasn't compared. In the check's Ga₂O₃ on GaN, the insulator's conduction edge over the channel's valence edge is 0.38 eV below one group's measured value, and the barrier for holes is within 0.1 eV of one group's measured value. Nitrogen moves the valence edge, and this design may miss by another amount.", "quench_ps": 13.8, "partly_crystallised": false, "strongest_bragg_peak_of_the_cations": 0.215, "barriers_ev": {"electrons": 0.551, "holes": 0.26}, "r2scan_gap_at_one_k_point_ev": 0.831, "largest_force_left_ev_angstrom": 0.289, "structure_from_learned_potential": {"lattice_angstrom": [[9.567, 5.524, 0.0], [-9.567, 5.524, 0.0], [0.0, 0.0, 48.365]], "sites_fractional": [["Ga", 0.998, 0.5137, 0.5807], ["Ga", 0.1716, 0.8376, 0.5768], ["Ga", 0.0007, 0.0021, 0.5818], ["Ga", 0.1651, 0.3427, 0.5798], ["Ga", 0.3387, 0.6749, 0.5813], ["Ga", 0.3338, 0.1739, 0.5806], ["Ga", 0.4963, 0.4999, 0.5782], ["Ga", 0.6676, 0.8372, 0.578], ["Ga", 0.506, 0.0067, 0.5768], ["Ga", 0.6686, 0.3346, 0.5799], ["Ga", 0.8278, 0.6645, 0.5819], ["Ga", 0.8394, 0.1724, 0.582], ["N", 0.1715, 0.6703, 0.5664], ["N", 0.3366, 0.0084, 0.5665], ["N", 0.1651, 0.1714, 0.5679], ["N", 0.3323, 0.5068, 0.5666], ["N", 0.5021, 0.8377, 0.5657], ["N", 0.5011, 0.3351, 0.5665], ["N", 0.665, 0.6687, 0.5664], ["N", 0.8366, 0.0053, 0.5672], ["N", 0.6737, 0.1706, 0.5665], ["N", 0.8284, 0.5025, 0.5658], ["N", 0.9989, 0.8333, 0.5684], ["N", 0.9978, 0.3429, 0.5679], ["Ga", 0.1673, 0.6658, 0.5262], ["Ga", 0.334, 0.0019, 0.5259], ["Ga", 0.1663, 0.1671, 0.527], ["Ga", 0.333, 0.5012, 0.5263], ["Ga", 0.4998, 0.8328, 0.5258], ["Ga", 0.5006, 0.3334, 0.5263], ["Ga", 0.6669, 0.6666, 0.5263], ["Ga", 0.8342, 0.0014, 0.5267], ["Ga", 0.6689, 0.168, 0.5262], ["Ga", 0.8326, 0.5004, 0.5263], ["Ga", 0.9984, 0.8328, 0.5269], ["Ga", 0.9991, 0.3346, 0.5271], ["N", 0.0, 0.5, 0.5132], ["N", 0.1667, 0.8333, 0.5132], ["N", 0.0, 0.0, 0.5132], ["N", 0.1667, 0.3333, 0.5132], ["N", 0.3333, 0.6667, 0.5132], ["N", 0.3333, 0.1667, 0.5132], ["N", 0.5, 0.5, 0.5132], ["N", 0.6667, 0.8333, 0.5132], ["N", 0.5, 0.0, 0.5132], ["N", 0.6667, 0.3333, 0.5132], ["N", 0.8333, 0.6667, 0.5132], ["N", 0.8333, 0.1667, 0.5132], ["Ga", 0.0, 0.5, 0.4727], ["Ga", 0.1667, 0.8333, 0.4727], ["Ga", 0.0, 0.0, 0.4727], ["Ga", 0.1667, 0.3333, 0.4727], ["Ga", 0.3333, 0.6667, 0.4727], ["Ga", 0.3333, 0.1667, 0.4727], ["Ga", 0.5, 0.5, 0.4727], ["Ga", 0.6667, 0.8333, 0.4727], ["Ga", 0.5, 0.0, 0.4727], ["Ga", 0.6667, 0.3333, 0.4727], ["Ga", 0.8333, 0.6667, 0.4727], ["Ga", 0.8333, 0.1667, 0.4727], ["N", 0.1667, 0.6667, 0.4595], ["N", 0.3333, 1.0, 0.4595], ["N", 0.1667, 0.1667, 0.4595], ["N", 0.3333, 0.5, 0.4595], ["N", 0.5, 0.8333, 0.4595], ["N", 0.5, 0.3333, 0.4595], ["N", 0.6667, 0.6667, 0.4595], ["N", 0.8333, 1.0, 0.4595], ["N", 0.6667, 0.1667, 0.4595], ["N", 0.8333, 0.5, 0.4595], ["N", 0.0, 0.8333, 0.4595], ["N", 1.0, 0.3333, 0.4595], ["Ga", 0.1667, 0.6667, 0.419], ["Ga", 0.3333, 1.0, 0.419], ["Ga", 0.1667, 0.1667, 0.419], ["Ga", 0.3333, 0.5, 0.419], ["Ga", 0.5, 0.8333, 0.419], ["Ga", 0.5, 0.3333, 0.419], ["Ga", 0.6667, 0.6667, 0.419], ["Ga", 0.8333, 1.0, 0.419], ["Ga", 0.6667, 0.1667, 0.419], ["Ga", 0.8333, 0.5, 0.419], ["Ga", 0.0, 0.8333, 0.419], ["Ga", 1.0, 0.3333, 0.419], ["N", 0.0, 0.5, 0.4058], ["N", 0.1667, 0.8333, 0.4058], ["N", 0.0, 0.0, 0.4058], ["N", 0.1667, 0.3333, 0.4058], ["N", 0.3333, 0.6667, 0.4058], ["N", 0.3333, 0.1667, 0.4058], ["N", 0.5, 0.5, 0.4058], ["N", 0.6667, 0.8333, 0.4058], ["N", 0.5, 0.0, 0.4058], ["N", 0.6667, 0.3333, 0.4058], ["N", 0.8333, 0.6667, 0.4058], ["N", 0.8333, 0.1667, 0.4058], ["Ga", 0.0, 0.5, 0.3653], ["Ga", 0.1667, 0.8333, 0.3653], ["Ga", 0.0, 0.0, 0.3653], ["Ga", 0.1667, 0.3333, 0.3653], ["Ga", 0.3333, 0.6667, 0.3653], ["Ga", 0.3333, 0.1667, 0.3653], ["Ga", 0.5, 0.5, 0.3653], ["Ga", 0.6667, 0.8333, 0.3653], ["Ga", 0.5, 0.0, 0.3653], ["Ga", 0.6667, 0.3333, 0.3653], ["Ga", 0.8333, 0.6667, 0.3653], ["Ga", 0.8333, 0.1667, 0.3653], ["N", 0.1667, 0.6667, 0.3521], ["N", 0.3333, 1.0, 0.3521], ["N", 0.1667, 0.1667, 0.3521], ["N", 0.3333, 0.5, 0.3521], ["N", 0.5, 0.8333, 0.3521], ["N", 0.5, 0.3333, 0.3521], ["N", 0.6667, 0.6667, 0.3521], ["N", 0.8333, 1.0, 0.3521], ["N", 0.6667, 0.1667, 0.3521], ["N", 0.8333, 0.5, 0.3521], ["N", 0.0, 0.8333, 0.3521], ["N", 1.0, 0.3333, 0.3521], ["H", 0.3333, 1.0, 0.331], ["H", 0.1667, 0.1667, 0.331], ["H", 0.3333, 0.5, 0.331], ["H", 0.5, 0.8333, 0.331], ["H", 0.6667, 0.6667, 0.331], ["H", 0.6667, 0.1667, 0.331], ["H", 0.8333, 0.5, 0.331], ["H", 0.0, 0.8333, 0.331], ["H", 1.0, 0.3333, 0.331], ["Ga", 0.0001, 0.4996, 0.9984], ["Ga", 0.1636, 0.8382, 0.9991], ["Ga", 0.9981, 0.0061, 0.9977], ["Ga", 0.1694, 0.3348, 0.003], ["Ga", 0.3357, 0.6683, 0.9992], ["Ga", 0.3323, 0.1654, 0.0], ["Ga", 0.5044, 0.5024, 0.0004], ["Ga", 0.6653, 0.8319, 0.0002], ["Ga", 0.5007, 0.9979, 0.0017], ["Ga", 0.665, 0.3267, 0.0032], ["Ga", 0.831, 0.661, 0.9972], ["Ga", 0.8371, 0.1682, 0.0036], ["N", 0.1673, 0.6706, 0.0112], ["N", 0.3326, 0.998, 0.0131], ["N", 0.166, 0.1663, 0.014], ["N", 0.3364, 0.5022, 0.0133], ["N", 0.4996, 0.8306, 0.0139], ["N", 0.4982, 0.3323, 0.0132], ["N", 0.6709, 0.6674, 0.0129], ["N", 0.8322, 0.9977, 0.0134], ["N", 0.6677, 0.1626, 0.0152], ["N", 0.8335, 0.4989, 0.0129], ["N", 0.9943, 0.8339, 0.0114], ["N", 0.0037, 0.3387, 0.0143], ["Ga", 0.167, 0.6675, 0.0528], ["Ga", 0.3328, 0.9994, 0.0537], ["Ga", 0.1663, 0.1658, 0.0539], ["Ga", 0.3343, 0.5009, 0.0538], ["Ga", 0.5001, 0.8326, 0.0539], ["Ga", 0.4989, 0.3331, 0.0538], ["Ga", 0.6681, 0.6669, 0.0534], ["Ga", 0.8337, 0.9988, 0.0538], ["Ga", 0.6666, 0.1658, 0.0549], ["Ga", 0.8343, 0.5011, 0.0534], ["Ga", 0.9986, 0.8334, 0.0526], ["Ga", 0.0008, 0.3352, 0.0544], ["N", 0.0, 0.5, 0.0669], ["N", 0.1667, 0.8333, 0.0669], ["N", 0.0, 0.0, 0.0669], ["N", 0.1667, 0.3333, 0.0669], ["N", 0.3333, 0.6667, 0.0669], ["N", 0.3333, 0.1667, 0.0669], ["N", 0.5, 0.5, 0.0669], ["N", 0.6667, 0.8333, 0.0669], ["N", 0.5, 0.0, 0.0669], ["N", 0.6667, 0.3333, 0.0669], ["N", 0.8333, 0.6667, 0.0669], ["N", 0.8333, 0.1667, 0.0669], ["Ga", 0.0, 0.5, 0.1074], ["Ga", 0.1667, 0.8333, 0.1074], ["Ga", 0.0, 0.0, 0.1074], ["Ga", 0.1667, 0.3333, 0.1074], ["Ga", 0.3333, 0.6667, 0.1074], ["Ga", 0.3333, 0.1667, 0.1074], ["Ga", 0.5, 0.5, 0.1074], ["Ga", 0.6667, 0.8333, 0.1074], ["Ga", 0.5, 0.0, 0.1074], ["Ga", 0.6667, 0.3333, 0.1074], ["Ga", 0.8333, 0.6667, 0.1074], ["Ga", 0.8333, 0.1667, 0.1074], ["N", 0.1667, 0.6667, 0.1206], ["N", 0.3333, 1.0, 0.1206], ["N", 0.1667, 0.1667, 0.1206], ["N", 0.3333, 0.5, 0.1206], ["N", 0.5, 0.8333, 0.1206], ["N", 0.5, 0.3333, 0.1206], ["N", 0.6667, 0.6667, 0.1206], ["N", 0.8333, 1.0, 0.1206], ["N", 0.6667, 0.1667, 0.1206], ["N", 0.8333, 0.5, 0.1206], ["N", 0.0, 0.8333, 0.1206], ["N", 1.0, 0.3333, 0.1206], ["Ga", 0.1667, 0.6667, 0.1611], ["Ga", 0.3333, 1.0, 0.1611], ["Ga", 0.1667, 0.1667, 0.1611], ["Ga", 0.3333, 0.5, 0.1611], ["Ga", 0.5, 0.8333, 0.1611], ["Ga", 0.5, 0.3333, 0.1611], ["Ga", 0.6667, 0.6667, 0.1611], ["Ga", 0.8333, 1.0, 0.1611], ["Ga", 0.6667, 0.1667, 0.1611], ["Ga", 0.8333, 0.5, 0.1611], ["Ga", 0.0, 0.8333, 0.1611], ["Ga", 1.0, 0.3333, 0.1611], ["N", 0.0, 0.5, 0.1743], ["N", 0.1667, 0.8333, 0.1743], ["N", 0.0, 0.0, 0.1743], ["N", 0.1667, 0.3333, 0.1743], ["N", 0.3333, 0.6667, 0.1743], ["N", 0.3333, 0.1667, 0.1743], ["N", 0.5, 0.5, 0.1743], ["N", 0.6667, 0.8333, 0.1743], ["N", 0.5, 0.0, 0.1743], ["N", 0.6667, 0.3333, 0.1743], ["N", 0.8333, 0.6667, 0.1743], ["N", 0.8333, 0.1667, 0.1743], ["Ga", 0.0, 0.5, 0.2148], ["Ga", 0.1667, 0.8333, 0.2148], ["Ga", 0.0, 0.0, 0.2148], ["Ga", 0.1667, 0.3333, 0.2148], ["Ga", 0.3333, 0.6667, 0.2148], ["Ga", 0.3333, 0.1667, 0.2148], ["Ga", 0.5, 0.5, 0.2148], ["Ga", 0.6667, 0.8333, 0.2148], ["Ga", 0.5, 0.0, 0.2148], ["Ga", 0.6667, 0.3333, 0.2148], ["Ga", 0.8333, 0.6667, 0.2148], ["Ga", 0.8333, 0.1667, 0.2148], ["N", 0.1667, 0.6667, 0.228], ["N", 0.3333, 1.0, 0.228], ["N", 0.1667, 0.1667, 0.228], ["N", 0.3333, 0.5, 0.228], ["N", 0.5, 0.8333, 0.228], ["N", 0.5, 0.3333, 0.228], ["N", 0.6667, 0.6667, 0.228], ["N", 0.8333, 1.0, 0.228], ["N", 0.6667, 0.1667, 0.228], ["N", 0.8333, 0.5, 0.228], ["N", 0.0, 0.8333, 0.228], ["N", 1.0, 0.3333, 0.228], ["H", 0.3333, 1.0, 0.2491], ["H", 0.1667, 0.1667, 0.2491], ["H", 0.3333, 0.5, 0.2491], ["H", 0.5, 0.8333, 0.2491], ["H", 0.6667, 0.6667, 0.2491], ["H", 0.6667, 0.1667, 0.2491], ["H", 0.8333, 0.5, 0.2491], ["H", 0.0, 0.8333, 0.2491], ["H", 1.0, 0.3333, 0.2491], ["N", 0.8134, 0.6297, 0.9553], ["Ga", 0.665, 0.6858, 0.807], ["Ga", 0.5211, 0.8522, 0.9422], ["O", 0.6563, 0.8191, 0.9615], ["Ga", 0.6721, 0.3893, 0.7971], ["O", 0.3146, 0.6394, 0.7006], ["O", 0.7151, 0.2409, 0.7554], ["O", 0.7013, 0.5432, 0.8186], ["N", 0.2908, 0.6719, 0.7589], ["O", 0.327, 0.4947, 0.6629], ["O", 0.0002, 0.5173, 0.9604], ["Si", 0.0878, 0.7155, 0.6348], ["Ga", 0.897, 0.0228, 0.8369], ["O", 0.4516, 0.0767, 0.7718], ["O", 0.5669, 0.1787, 0.6639], ["O", 0.886, 0.4489, 0.8393], ["O", 0.0463, 0.8119, 0.6543], ["O", 0.6883, 0.0159, 0.6663], ["Ga", 0.1627, 0.8404, 0.6872], ["N", 0.0013, 0.266, 0.9179], ["Ga", 0.7843, 0.8075, 0.8761], ["O", 0.617, 0.9285, 0.7704], ["O", 0.7893, 0.4778, 0.7326], ["O", 0.7677, 0.2213, 0.8744], ["O", 0.2544, 0.9533, 0.8198], ["O", 0.6055, 0.6898, 0.6687], ["Ga", 0.6583, 0.297, 0.8911], ["Ga", 0.5416, 0.9823, 0.8907], ["N", 0.4158, 0.7945, 0.9061], ["O", 0.3607, 0.6659, 0.961], ["Ga", 0.8429, 0.1305, 0.8978], ["Ga", 0.5073, 0.2642, 0.6381], ["N", 0.6767, 0.3204, 0.6192], ["N", 0.4598, 0.6023, 0.8042], ["Ga", 0.8859, 0.5895, 0.7023], ["O", 0.8617, 0.4658, 0.7821], ["O", 0.173, 0.0208, 0.9151], ["Ga", 0.1695, 0.4818, 0.7628], ["Ga", 0.6122, 0.6513, 0.632], ["Ga", 0.4915, 0.4306, 0.8863], ["O", 0.121, 0.4979, 0.8029], ["Si", 0.0154, 0.2043, 0.9493], ["Si", 0.3737, 0.8703, 0.6299], ["Ga", 0.438, 0.7416, 0.7828], ["Ga", 0.6891, 0.159, 0.9466], ["O", 0.6623, 0.4366, 0.8692], ["O", 0.2827, 0.6834, 0.853], ["Ga", 0.4782, 0.3548, 0.7001], ["O", 0.8226, 0.7102, 0.714], ["O", 0.5897, 0.0555, 0.7129], ["Ga", 0.0004, 0.5561, 0.8101], ["Ga", 0.3146, 0.0749, 0.8908], ["N", 0.7197, 0.7219, 0.7687], ["Ga", 0.9891, 0.4324, 0.9224], ["O", 0.5569, 0.3745, 0.9165], ["Si", 0.8542, 0.3941, 0.751], ["Ga", 0.6932, 0.4363, 0.9426], ["Ga", 0.2166, 0.1195, 0.724], ["O", 0.1578, 0.6673, 0.6581], ["N", 0.8439, 0.1594, 0.6232], ["O", 0.8625, 0.004, 0.8756], ["Ga", 0.0635, 0.0037, 0.6567], ["Si", 0.7112, 0.0296, 0.6998], ["O", 0.3633, 0.4869, 0.9113], ["O", 0.4538, 0.354, 0.6628], ["N", 0.0624, 0.617, 0.9091], ["O", 0.9129, 0.7513, 0.8679], ["O", 0.5301, 0.9971, 0.9643], ["Ga", 0.4478, 0.5871, 0.6926], ["O", 0.3702, 0.7308, 0.619], ["Ga", 0.6711, 0.5727, 0.7432], ["Ga", 0.1927, 0.5377, 0.6718], ["O", 0.1802, 0.0415, 0.7583], ["Ga", 0.0855, 0.3089, 0.8071], ["Ga", 0.7111, 0.8619, 0.7516], ["Ga", 0.3897, 0.4041, 0.7862], ["Ga", 0.3408, 0.5569, 0.837], ["Ga", 0.343, 0.4957, 0.9479], ["O", 0.235, 0.892, 0.8715], ["O", 0.4457, 0.875, 0.8065], ["O", 0.3569, 0.9149, 0.6608], ["Ga", 0.6863, 0.6909, 0.9417], ["O", 0.5307, 0.9826, 0.8541], ["O", 0.7857, 0.3519, 0.9221], ["N", 0.2053, 0.3429, 0.7762], ["N", 0.0257, 0.0558, 0.9581], ["O", 0.074, 0.681, 0.7095], ["O", 0.149, 0.0008, 0.6911], ["O", 0.5096, 0.009, 0.6163], ["Ga", 0.2584, 0.7284, 0.7262], ["N", 0.4229, 0.1807, 0.7143], ["O", 0.8769, 0.9333, 0.6677], ["O", 0.862, 0.1314, 0.7113], ["O", 0.5588, 0.4127, 0.7711], ["N", 0.9786, 0.5828, 0.6154], ["O", 0.7971, 0.5024, 0.6715], ["N", 0.5186, 0.5146, 0.7184], ["Ga", 0.5423, 0.1632, 0.7397], ["Ga", 0.6794, 0.1536, 0.6386], ["O", 0.76, 0.8283, 0.8345], ["Ga", 0.5778, 0.049, 0.7923], ["N", 0.0042, 0.4036, 0.7403], ["O", 0.0797, 0.0387, 0.8395], ["O", 0.9953, 0.7055, 0.8231], ["Ga", 0.0311, 0.2885, 0.7135], ["O", 0.6544, 0.2204, 0.8124], ["O", 0.2118, 0.3608, 0.8382], ["Ga", 0.3084, 0.3506, 0.6392], ["O", 0.4695, 0.4951, 0.6163], ["Si", 0.1588, 0.0226, 0.9479], ["N", 0.6584, 0.7086, 0.9044], ["O", 0.1356, 0.1954, 0.6549], ["O", 0.6825, 0.8739, 0.7135], ["Ga", 0.2505, 0.215, 0.8401], ["O", 0.3487, 0.2393, 0.8725], ["O", 0.3115, 0.9014, 0.7126], ["O", 0.3531, 0.2381, 0.8081], ["O", 0.8685, 0.1874, 0.9654], ["O", 0.1658, 0.3439, 0.9632], ["O", 0.4939, 0.1212, 0.8995], ["O", 0.3032, 0.1295, 0.9631], ["O", 0.1792, 0.2596, 0.7153], ["O", 0.4696, 0.5624, 0.8634], ["O", 0.6492, 0.2866, 0.966], ["N", 0.9063, 0.1776, 0.8202], ["Ga", 0.0215, 0.2653, 0.6427], ["O", 0.0318, 0.3658, 0.6754], ["Ga", 0.8056, 0.2543, 0.8369], ["Ga", 0.8062, 0.4987, 0.6345], ["O", 0.1219, 0.8567, 0.9595], ["O", 0.7617, 0.6322, 0.6193], ["O", 0.5137, 0.5183, 0.9618], ["Ga", 0.8084, 0.9752, 0.6358], ["Ga", 0.7626, 0.7898, 0.69], ["Ga", 0.2894, 0.0644, 0.7876], ["Ga", 0.2287, 0.7235, 0.8898], ["Ga", 0.0868, 0.8688, 0.8433], ["Ga", 0.4741, 0.6654, 0.895], ["O", 0.2186, 0.8445, 0.6158], ["O", 0.6655, 0.8275, 0.6169], ["O", 0.9765, 0.9847, 0.6195], ["O", 0.1672, 0.3722, 0.6176], ["Ga", 0.4471, 0.0475, 0.6896], ["N", 0.6773, 0.0295, 0.9193], ["Ga", 0.359, 0.8783, 0.8386], ["Ga", 0.8219, 0.5755, 0.849], ["Ga", 0.0071, 0.6762, 0.9413], ["O", 0.3407, 0.1987, 0.6188]]}, "structure_after_r2scan": {"lattice_angstrom": [[9.567, 5.524, 0.0], [-9.567, 5.524, 0.0], [0.0, 0.0, 48.365]], "sites_fractional": [["Ga", 0.9974, 0.5141, 0.5818], ["Ga", 0.1727, 0.8347, 0.5787], ["Ga", 0.0002, 0.9989, 0.5819], ["Ga", 0.164, 0.3399, 0.5799], ["Ga", 0.3388, 0.6692, 0.5801], ["Ga", 0.332, 0.1707, 0.5798], ["Ga", 0.4969, 0.4973, 0.5779], ["Ga", 0.6676, 0.8338, 0.578], ["Ga", 0.5053, 0.002, 0.577], ["Ga", 0.6685, 0.3304, 0.5802], ["Ga", 0.8321, 0.6611, 0.5842], ["Ga", 0.8387, 0.169, 0.5824], ["N", 0.1709, 0.6681, 0.5667], ["N", 0.336, 0.0045, 0.5668], ["N", 0.1637, 0.169, 0.5677], ["N", 0.3314, 0.5018, 0.5659], ["N", 0.5023, 0.8346, 0.5652], ["N", 0.5013, 0.332, 0.5664], ["N", 0.6678, 0.6661, 0.5668], ["N", 0.8366, 0.0028, 0.5672], ["N", 0.6727, 0.1666, 0.5666], ["N", 0.8278, 0.4993, 0.5662], ["N", 0.0008, 0.8309, 0.5688], ["N", 0.9969, 0.3416, 0.5684], ["Ga", 0.1669, 0.6658, 0.5265], ["Ga", 0.3335, 0.0009, 0.5262], ["Ga", 0.1658, 0.1668, 0.527], ["Ga", 0.3327, 0.5004, 0.5261], ["Ga", 0.5001, 0.8328, 0.5256], ["Ga", 0.5008, 0.3332, 0.5264], ["Ga", 0.6678, 0.6664, 0.5267], ["Ga", 0.8342, 0.0012, 0.5268], ["Ga", 0.6688, 0.1676, 0.5264], ["Ga", 0.8325, 0.5004, 0.5267], ["Ga", 0.9986, 0.8322, 0.5275], ["Ga", 0.9989, 0.3348, 0.5274], ["N", 0.0, 0.5, 0.5132], ["N", 0.1667, 0.8333, 0.5132], ["N", 0.0, 0.0, 0.5132], ["N", 0.1667, 0.3333, 0.5132], ["N", 0.3333, 0.6667, 0.5132], ["N", 0.3333, 0.1667, 0.5132], ["N", 0.5, 0.5, 0.5132], ["N", 0.6667, 0.8333, 0.5132], ["N", 0.5, 0.0, 0.5132], ["N", 0.6667, 0.3333, 0.5132], ["N", 0.8333, 0.6667, 0.5132], ["N", 0.8333, 0.1667, 0.5132], ["Ga", 0.0, 0.5, 0.4727], ["Ga", 0.1667, 0.8333, 0.4727], ["Ga", 0.0, 0.0, 0.4727], ["Ga", 0.1667, 0.3333, 0.4727], ["Ga", 0.3333, 0.6667, 0.4727], ["Ga", 0.3333, 0.1667, 0.4727], ["Ga", 0.5, 0.5, 0.4727], ["Ga", 0.6667, 0.8333, 0.4727], ["Ga", 0.5, 0.0, 0.4727], ["Ga", 0.6667, 0.3333, 0.4727], ["Ga", 0.8333, 0.6667, 0.4727], ["Ga", 0.8333, 0.1667, 0.4727], ["N", 0.1667, 0.6667, 0.4595], ["N", 0.3333, 1.0, 0.4595], ["N", 0.1667, 0.1667, 0.4595], ["N", 0.3333, 0.5, 0.4595], ["N", 0.5, 0.8333, 0.4595], ["N", 0.5, 0.3333, 0.4595], ["N", 0.6667, 0.6667, 0.4595], ["N", 0.8333, 1.0, 0.4595], ["N", 0.6667, 0.1667, 0.4595], ["N", 0.8333, 0.5, 0.4595], ["N", 0.0, 0.8333, 0.4595], ["N", 1.0, 0.3333, 0.4595], ["Ga", 0.1667, 0.6667, 0.419], ["Ga", 0.3333, 1.0, 0.419], ["Ga", 0.1667, 0.1667, 0.419], ["Ga", 0.3333, 0.5, 0.419], ["Ga", 0.5, 0.8333, 0.419], ["Ga", 0.5, 0.3333, 0.419], ["Ga", 0.6667, 0.6667, 0.419], ["Ga", 0.8333, 1.0, 0.419], ["Ga", 0.6667, 0.1667, 0.419], ["Ga", 0.8333, 0.5, 0.419], ["Ga", 0.0, 0.8333, 0.419], ["Ga", 1.0, 0.3333, 0.419], ["N", 0.0, 0.5, 0.4058], ["N", 0.1667, 0.8333, 0.4058], ["N", 0.0, 0.0, 0.4058], ["N", 0.1667, 0.3333, 0.4058], ["N", 0.3333, 0.6667, 0.4058], ["N", 0.3333, 0.1667, 0.4058], ["N", 0.5, 0.5, 0.4058], ["N", 0.6667, 0.8333, 0.4058], ["N", 0.5, 0.0, 0.4058], ["N", 0.6667, 0.3333, 0.4058], ["N", 0.8333, 0.6667, 0.4058], ["N", 0.8333, 0.1667, 0.4058], ["Ga", 0.0, 0.5, 0.3653], ["Ga", 0.1667, 0.8333, 0.3653], ["Ga", 0.0, 0.0, 0.3653], ["Ga", 0.1667, 0.3333, 0.3653], ["Ga", 0.3333, 0.6667, 0.3653], ["Ga", 0.3333, 0.1667, 0.3653], ["Ga", 0.5, 0.5, 0.3653], ["Ga", 0.6667, 0.8333, 0.3653], ["Ga", 0.5, 0.0, 0.3653], ["Ga", 0.6667, 0.3333, 0.3653], ["Ga", 0.8333, 0.6667, 0.3653], ["Ga", 0.8333, 0.1667, 0.3653], ["N", 0.1667, 0.6667, 0.3521], ["N", 0.3333, 1.0, 0.3521], ["N", 0.1667, 0.1667, 0.3521], ["N", 0.3333, 0.5, 0.3521], ["N", 0.5, 0.8333, 0.3521], ["N", 0.5, 0.3333, 0.3521], ["N", 0.6667, 0.6667, 0.3521], ["N", 0.8333, 1.0, 0.3521], ["N", 0.6667, 0.1667, 0.3521], ["N", 0.8333, 0.5, 0.3521], ["N", 0.0, 0.8333, 0.3521], ["N", 1.0, 0.3333, 0.3521], ["H", 0.3333, 1.0, 0.331], ["H", 0.1667, 0.1667, 0.331], ["H", 0.3333, 0.5, 0.331], ["H", 0.5, 0.8333, 0.331], ["H", 0.6667, 0.6667, 0.331], ["H", 0.6667, 0.1667, 0.331], ["H", 0.8333, 0.5, 0.331], ["H", 0.0, 0.8333, 0.331], ["H", 1.0, 0.3333, 0.331], ["Ga", 0.9991, 0.4983, 0.9985], ["Ga", 0.1628, 0.8369, 0.9989], ["Ga", 0.9974, 0.0048, 0.9977], ["Ga", 0.1678, 0.3332, 0.0027], ["Ga", 0.3348, 0.6668, 0.9989], ["Ga", 0.3311, 0.1641, 0.9998], ["Ga", 0.5035, 0.5013, 0.0003], ["Ga", 0.6645, 0.8306, 0.0001], ["Ga", 0.5, 0.9966, 0.0015], ["Ga", 0.6643, 0.3256, 0.0031], ["Ga", 0.8302, 0.6595, 0.997], ["Ga", 0.8359, 0.1669, 0.0034], ["N", 0.1666, 0.6696, 0.0113], ["N", 0.3321, 0.9971, 0.0131], ["N", 0.1653, 0.1654, 0.014], ["N", 0.3352, 0.5005, 0.0133], ["N", 0.4989, 0.8293, 0.0139], ["N", 0.4974, 0.3312, 0.0131], ["N", 0.6703, 0.6662, 0.0129], ["N", 0.8317, 0.9968, 0.0134], ["N", 0.667, 0.1614, 0.0152], ["N", 0.8328, 0.4979, 0.013], ["N", 0.9938, 0.8329, 0.0114], ["N", 0.0027, 0.3373, 0.0143], ["Ga", 0.167, 0.6675, 0.0527], ["Ga", 0.3328, 0.9993, 0.0535], ["Ga", 0.1662, 0.1658, 0.0539], ["Ga", 0.334, 0.5007, 0.0537], ["Ga", 0.4999, 0.8325, 0.0538], ["Ga", 0.4987, 0.333, 0.0537], ["Ga", 0.6681, 0.6669, 0.0533], ["Ga", 0.8335, 0.9987, 0.0537], ["Ga", 0.6665, 0.1656, 0.0548], ["Ga", 0.8342, 0.5011, 0.0534], ["Ga", 0.9984, 0.8332, 0.0525], ["Ga", 0.0007, 0.335, 0.0543], ["N", 0.0, 0.5, 0.0669], ["N", 0.1667, 0.8333, 0.0669], ["N", 0.0, 0.0, 0.0669], ["N", 0.1667, 0.3333, 0.0669], ["N", 0.3333, 0.6667, 0.0669], ["N", 0.3333, 0.1667, 0.0669], ["N", 0.5, 0.5, 0.0669], ["N", 0.6667, 0.8333, 0.0669], ["N", 0.5, 0.0, 0.0669], ["N", 0.6667, 0.3333, 0.0669], ["N", 0.8333, 0.6667, 0.0669], ["N", 0.8333, 0.1667, 0.0669], ["Ga", 0.0, 0.5, 0.1074], ["Ga", 0.1667, 0.8333, 0.1074], ["Ga", 0.0, 0.0, 0.1074], ["Ga", 0.1667, 0.3333, 0.1074], ["Ga", 0.3333, 0.6667, 0.1074], ["Ga", 0.3333, 0.1667, 0.1074], ["Ga", 0.5, 0.5, 0.1074], ["Ga", 0.6667, 0.8333, 0.1074], ["Ga", 0.5, 0.0, 0.1074], ["Ga", 0.6667, 0.3333, 0.1074], ["Ga", 0.8333, 0.6667, 0.1074], ["Ga", 0.8333, 0.1667, 0.1074], ["N", 0.1667, 0.6667, 0.1206], ["N", 0.3333, 1.0, 0.1206], ["N", 0.1667, 0.1667, 0.1206], ["N", 0.3333, 0.5, 0.1206], ["N", 0.5, 0.8333, 0.1206], ["N", 0.5, 0.3333, 0.1206], ["N", 0.6667, 0.6667, 0.1206], ["N", 0.8333, 1.0, 0.1206], ["N", 0.6667, 0.1667, 0.1206], ["N", 0.8333, 0.5, 0.1206], ["N", 0.0, 0.8333, 0.1206], ["N", 1.0, 0.3333, 0.1206], ["Ga", 0.1667, 0.6667, 0.1611], ["Ga", 0.3333, 1.0, 0.1611], ["Ga", 0.1667, 0.1667, 0.1611], ["Ga", 0.3333, 0.5, 0.1611], ["Ga", 0.5, 0.8333, 0.1611], ["Ga", 0.5, 0.3333, 0.1611], ["Ga", 0.6667, 0.6667, 0.1611], ["Ga", 0.8333, 1.0, 0.1611], ["Ga", 0.6667, 0.1667, 0.1611], ["Ga", 0.8333, 0.5, 0.1611], ["Ga", 0.0, 0.8333, 0.1611], ["Ga", 1.0, 0.3333, 0.1611], ["N", 0.0, 0.5, 0.1743], ["N", 0.1667, 0.8333, 0.1743], ["N", 0.0, 0.0, 0.1743], ["N", 0.1667, 0.3333, 0.1743], ["N", 0.3333, 0.6667, 0.1743], ["N", 0.3333, 0.1667, 0.1743], ["N", 0.5, 0.5, 0.1743], ["N", 0.6667, 0.8333, 0.1743], ["N", 0.5, 0.0, 0.1743], ["N", 0.6667, 0.3333, 0.1743], ["N", 0.8333, 0.6667, 0.1743], ["N", 0.8333, 0.1667, 0.1743], ["Ga", 0.0, 0.5, 0.2148], ["Ga", 0.1667, 0.8333, 0.2148], ["Ga", 0.0, 0.0, 0.2148], ["Ga", 0.1667, 0.3333, 0.2148], ["Ga", 0.3333, 0.6667, 0.2148], ["Ga", 0.3333, 0.1667, 0.2148], ["Ga", 0.5, 0.5, 0.2148], ["Ga", 0.6667, 0.8333, 0.2148], ["Ga", 0.5, 0.0, 0.2148], ["Ga", 0.6667, 0.3333, 0.2148], ["Ga", 0.8333, 0.6667, 0.2148], ["Ga", 0.8333, 0.1667, 0.2148], ["N", 0.1667, 0.6667, 0.228], ["N", 0.3333, 1.0, 0.228], ["N", 0.1667, 0.1667, 0.228], ["N", 0.3333, 0.5, 0.228], ["N", 0.5, 0.8333, 0.228], ["N", 0.5, 0.3333, 0.228], ["N", 0.6667, 0.6667, 0.228], ["N", 0.8333, 1.0, 0.228], ["N", 0.6667, 0.1667, 0.228], ["N", 0.8333, 0.5, 0.228], ["N", 0.0, 0.8333, 0.228], ["N", 1.0, 0.3333, 0.228], ["H", 0.3333, 1.0, 0.2491], ["H", 0.1667, 0.1667, 0.2491], ["H", 0.3333, 0.5, 0.2491], ["H", 0.5, 0.8333, 0.2491], ["H", 0.6667, 0.6667, 0.2491], ["H", 0.6667, 0.1667, 0.2491], ["H", 0.8333, 0.5, 0.2491], ["H", 0.0, 0.8333, 0.2491], ["H", 1.0, 0.3333, 0.2491], ["N", 0.8122, 0.6272, 0.9553], ["Ga", 0.6564, 0.6757, 0.8072], ["Ga", 0.5248, 0.8531, 0.9416], ["O", 0.6552, 0.8158, 0.9616], ["Ga", 0.6582, 0.3745, 0.7991], ["O", 0.3142, 0.6206, 0.7018], ["O", 0.7026, 0.2219, 0.7553], ["O", 0.6911, 0.5328, 0.8191], ["N", 0.284, 0.6647, 0.7582], ["O", 0.3235, 0.4809, 0.6629], ["O", 0.999, 0.5148, 0.9606], ["Si", 0.091, 0.7139, 0.6372], ["Ga", 0.8905, 0.0143, 0.8371], ["O", 0.4431, 0.0612, 0.771], ["O", 0.5462, 0.1545, 0.6627], ["O", 0.8729, 0.4367, 0.8393], ["O", 0.0599, 0.8151, 0.6575], ["O", 0.6946, 0.0145, 0.6667], ["Ga", 0.0963, 0.8295, 0.699], ["N", 0.9977, 0.2608, 0.9177], ["Ga", 0.7798, 0.8003, 0.8761], ["O", 0.6115, 0.9138, 0.7699], ["O", 0.7743, 0.4629, 0.7336], ["O", 0.7615, 0.2137, 0.8749], ["O", 0.2466, 0.9414, 0.8193], ["O", 0.5987, 0.6831, 0.6682], ["Ga", 0.6529, 0.2906, 0.8913], ["Ga", 0.5375, 0.9773, 0.8908], ["N", 0.4136, 0.7896, 0.9063], ["O", 0.3583, 0.6618, 0.961], ["Ga", 0.8392, 0.1245, 0.8976], ["Ga", 0.5008, 0.249, 0.6368], ["N", 0.6758, 0.3121, 0.6195], ["N", 0.4516, 0.5934, 0.8044], ["Ga", 0.8764, 0.5606, 0.7025], ["O", 0.845, 0.4507, 0.7827], ["O", 0.1693, 0.0151, 0.9153], ["Ga", 0.1601, 0.4741, 0.7629], ["Ga", 0.5988, 0.6455, 0.6317], ["Ga", 0.4833, 0.4204, 0.8864], ["O", 0.1107, 0.4902, 0.803], ["Si", 0.0129, 0.2007, 0.9491], ["Si", 0.3821, 0.8514, 0.6304], ["Ga", 0.4286, 0.7322, 0.7827], ["Ga", 0.6878, 0.1571, 0.9463], ["O", 0.6534, 0.4274, 0.8693], ["O", 0.2783, 0.6779, 0.8531], ["Ga", 0.5366, 0.3592, 0.6951], ["O", 0.8855, 0.735, 0.706], ["O", 0.5728, 0.0268, 0.7125], ["Ga", 0.9874, 0.5443, 0.8101], ["Ga", 0.3092, 0.0665, 0.8906], ["N", 0.7127, 0.7059, 0.7686], ["Ga", 0.9868, 0.4278, 0.9224], ["O", 0.5531, 0.3699, 0.9169], ["Si", 0.8401, 0.3774, 0.7521], ["Ga", 0.6916, 0.4337, 0.9424], ["Ga", 0.2328, 0.1417, 0.7232], ["O", 0.1444, 0.6345, 0.6559], ["N", 0.8423, 0.1524, 0.6232], ["O", 0.8557, 0.9962, 0.8757], ["Ga", 0.0593, 0.9952, 0.6576], ["Si", 0.7051, 0.0132, 0.7003], ["O", 0.3599, 0.4809, 0.9114], ["O", 0.4599, 0.3505, 0.6609], ["N", 0.0603, 0.6125, 0.9091], ["O", 0.9069, 0.7419, 0.8685], ["O", 0.53, 0.995, 0.9643], ["Ga", 0.4446, 0.5644, 0.6925], ["O", 0.3734, 0.7136, 0.6173], ["Ga", 0.6485, 0.5418, 0.7473], ["Ga", 0.1902, 0.5234, 0.6733], ["O", 0.1912, 0.0522, 0.7569], ["Ga", 0.0774, 0.3026, 0.8075], ["Ga", 0.7022, 0.8442, 0.7509], ["Ga", 0.3738, 0.3916, 0.7882], ["Ga", 0.3361, 0.5507, 0.8376], ["Ga", 0.3404, 0.493, 0.9479], ["O", 0.2299, 0.8855, 0.8716], ["O", 0.445, 0.8683, 0.8067], ["O", 0.3869, 0.8748, 0.6626], ["Ga", 0.684, 0.6868, 0.9418], ["O", 0.5267, 0.977, 0.8543], ["O", 0.7839, 0.3496, 0.9219], ["N", 0.1938, 0.333, 0.7765], ["N", 0.0231, 0.0522, 0.9581], ["O", 0.0647, 0.6516, 0.7098], ["O", 0.1346, 0.0089, 0.6943], ["O", 0.5104, 0.996, 0.616], ["Ga", 0.2545, 0.7179, 0.7244], ["N", 0.4308, 0.1807, 0.7119], ["O", 0.8708, 0.9199, 0.6672], ["O", 0.8515, 0.1176, 0.7138], ["O", 0.5414, 0.3941, 0.7729], ["N", 0.9688, 0.5971, 0.6153], ["O", 0.7644, 0.4629, 0.6736], ["N", 0.5604, 0.5202, 0.7133], ["Ga", 0.5302, 0.1409, 0.7382], ["Ga", 0.6747, 0.1403, 0.6394], ["O", 0.754, 0.8191, 0.8346], ["Ga", 0.5756, 0.0401, 0.7907], ["N", 0.991, 0.3906, 0.7413], ["O", 0.0723, 0.0285, 0.8399], ["O", 0.9856, 0.6954, 0.8232], ["Ga", 0.0217, 0.2779, 0.7145], ["O", 0.644, 0.2065, 0.8127], ["O", 0.2055, 0.354, 0.8387], ["Ga", 0.306, 0.3408, 0.6389], ["O", 0.4606, 0.4892, 0.6153], ["Si", 0.1561, 0.0187, 0.948], ["N", 0.6554, 0.7067, 0.9048], ["O", 0.1333, 0.1858, 0.6545], ["O", 0.6826, 0.8575, 0.7129], ["Ga", 0.2406, 0.2058, 0.8409], ["O", 0.3417, 0.2313, 0.873], ["O", 0.2831, 0.888, 0.7119], ["O", 0.3453, 0.2278, 0.8093], ["O", 0.8667, 0.184, 0.9653], ["O", 0.1628, 0.3403, 0.9631], ["O", 0.4886, 0.1149, 0.8997], ["O", 0.3003, 0.1273, 0.9631], ["O", 0.1853, 0.276, 0.7161], ["O", 0.4655, 0.5556, 0.8638], ["O", 0.6497, 0.2855, 0.9661], ["N", 0.8985, 0.1688, 0.8204], ["Ga", 0.0188, 0.2568, 0.6432], ["O", 0.0246, 0.3521, 0.6763], ["Ga", 0.7948, 0.2416, 0.8372], ["Ga", 0.7963, 0.4923, 0.6356], ["O", 0.1209, 0.8538, 0.9597], ["O", 0.748, 0.6219, 0.6206], ["O", 0.5114, 0.5158, 0.9619], ["Ga", 0.8081, 0.9685, 0.6358], ["Ga", 0.7588, 0.769, 0.6892], ["Ga", 0.2864, 0.0581, 0.7873], ["Ga", 0.2268, 0.7193, 0.8897], ["Ga", 0.0809, 0.8591, 0.8431], ["Ga", 0.4707, 0.6596, 0.8951], ["O", 0.2273, 0.8374, 0.618], ["O", 0.6639, 0.8243, 0.6166], ["O", 0.9745, 0.9756, 0.6193], ["O", 0.1623, 0.3619, 0.6177], ["Ga", 0.4277, 0.0172, 0.6883], ["N", 0.6741, 0.0255, 0.9194], ["Ga", 0.3564, 0.8732, 0.8381], ["Ga", 0.814, 0.5672, 0.8493], ["Ga", 0.0055, 0.6723, 0.9413], ["O", 0.3359, 0.1916, 0.6179]]}, "definitions": "The barrier for holes is the channel's valence edge less the insulator's, and that for electrons is the insulator's conduction edge less the channel's. By our own rule, the glass's valence edge passes over one filled level for every 20 anions, which in oxides usually puts it 0.2 to 0.7 eV under the highest, and with nitrogen can put it further. Its conduction edge passes over up to as many empty levels that are spread over fewer than ten atoms.", "notes_on_the_results": {"known_limit": "Against 12 measured cases on GaN and SiC, ten of this method's conduction edges were within about 0.8 eV, as often high as low. MgO's was about 3 eV too low, and that of an oxide of Al and Ti 1.5 eV too high. So a change in the barrier for electrons between insulators was no better than predicting none. "}, "run_times": ["r²SCAN and HSE06 on the channel's crystal (4 atoms): 11 s on 16 vCPUs (Intel Xeon).", "melt, quench and vibrations of the glass with PET-MAD, 6 runs (125 atoms): 1,609 to 3,774 s each on 4 vCPUs (AMD EPYC, Intel Xeon).", "r²SCAN relaxation of the glass in the DFT code, 6 runs (125 atoms): 182 to 498 s each on 16 vCPUs (AMD EPYC, Intel Xeon).", "levels of the glass in the DFT code, once with HSE06 and twice with dielectric-dependent PBE0, 6 runs (125 atoms): 555 to 906 s each on 16 vCPUs (AMD EPYC, Intel Xeon).", "melt and quench of the insulator on the channel with PET-MAD, 10 runs (316 atoms): 1,056 to 1,974 s each on 16 vCPUs (AMD EPYC, Intel Xeon).", "r²SCAN relaxation of the stack in the DFT code, 10 runs (406 atoms): 410 to 877 s each on 16 vCPUs (AMD EPYC, Intel Xeon)."]}